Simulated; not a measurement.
{"formula": "LiEu2(CN2)I3", "space_group": "Fd-3m", "property": "lattice thermal conductivity", "of": {"temperature_K": 300}, "method": {"name": "the phonons' Boltzmann equation with three-phonon, four-phonon and isotope scattering but none by spins, and wave-like tunnelling between branches, on forces from r²SCAN", "program": "The DFT code, phono3py 4.13 and FourPhonon 1.3, with our own scripts for the force constants", "known_error": "In our test of r²SCAN near 300 K on 7 crystals with such strongly damped phonons, it was typically a factor of 1.4 from the measured value, and mostly too low. None of those was a metal or a magnet, or held hydrogen."}, "notes": ["The conductivity is a mean over directions, for the perfect lattice as it is at 0 K, whether or not that survives to this temperature.", "The force constants were fitted to the forces in 26 randomly displaced supercells, with Born charges found by perturbation theory with PBEsol+U, on the crystal as relaxed in that, with a U of 8.8 eV on Eu.", "The forces are those of the ferromagnetic state that was calculated, at 0 K. Heat that the spins carry is left out, and so is their scattering of phonons. That scattering would lower the lattice's part, above all where the spins are disordered. In our test at 300 K, MnF₂, MnO and MnTe, and NiO and Fe₂O₃ with a U, came out at 0.7 to 1.4 times their measured conductivities, but Cr₂O₃ at 3.4 times.", "The strongest bonds set the cubic forces' share, which says little of a loosely held atom.", "The carriers' medians are weighted by the heat that each mode carries, and that of the free path needn't be the product of the other two. These medians follow whichever modes still carry the heat, so more scattering can raise them.", "Branches are counted from the lowest at each wavevector.", "The phonons' mesh has 125 wavevectors, and a listed mode's share of the heat is that of all its equivalent wavevectors together. The modes nearest Γ also stand for the longer waves that the mesh misses, so their shares, and those of the lowest frequencies, depend on the mesh.", "Tunnelling between branches is in the conductivity, and is left out of the shares of the heat and of the medians.", "The heat capacity and the diffusivity too are the vibrations' alone.", "Wavevectors q are in the reciprocal axes of the conventional cell.", "The values leave out spin–orbit coupling.", "The remaining notes are on the crystal's structure and ground state.", "r²SCAN can make the volume of a compound of divalent Eu 5% too small.", "r²SCAN puts europium's filled 4f states too high, so the real gap may be much wider than r²SCAN's.", "With spin–orbit coupling a gap in r²SCAN is usually too narrow, so it needn't be nearer the real one than the gap without.", "r²SCAN can choose the wrong magnetic order, or give one to a crystal that really has none."], "caution": "Some of these results are doubtful; see the notes after them.", "structure": {"origin_choice": 2, "cell": {"a": 15.193}, "sites": [["Li", "16c", 0, 0, 0], ["Eu", "32e", 0.283, 0.283, 0.283], ["C", "16d", 0.5, 0.5, 0.5], ["N", "32e", 0.4532, 0.4532, 0.4532], ["I", "48f", 0.3246, 0.125, 0.125]], "relaxed_in": "r²SCAN", "starting_structure": "a measured one from the Crystallography Open Database"}, "values": {"conductivity_W_per_m_K": 0.71, "isotopically_pure_conductivity_W_per_m_K": 0.71, "conductivity_in_100_nm_grains_W_per_m_K": 0.63, "frequency_below_which_heat_is_carried_in_100_nm_grains_cm-1": {"50%": 34, "90%": 85}, "percent_of_heat_by_the_lowest_three_branches_in_100_nm_grains": 57, "lattice_thermal_diffusivity_mm2_per_s": 0.49, "isochoric_heat_capacity_MJ_per_m3_K": 1.45, "heat_carriers": {"median_free_path_nm": 9.6, "median_speed_km_per_s": 1.6, "median_lifetime_ps": 6.4, "percent_of_heat_capacity_that_carries_half_the_heat": 0.85}, "frequency_below_which_heat_is_carried_cm-1": {"50%": 29, "90%": 82}, "percent_of_heat_by_frequency_cm-1": {"0 to 20": 21, "20 to 30": 33, "30 to 40": 9, "40 to 50": 7, "50 to 60": 7, "60 to 70": 5, "70 to 80": 6, "80 to 90": 5, "90 to 100": 3, "over 100": 3}, "percent_of_heat_by_branch": {"1": 18, "2": 19, "3": 25, "4": 2, "5": 0, "6": 0, "7 to 108": 35}, "modes_that_carry_the_most_heat": [{"branch": 3, "at": "q = (1/5, 1/5, 1/5)", "equivalent_wavevectors": 8, "frequency_cm-1": 24, "speed_km_per_s": 3.0, "lifetime_ps": 10, "percent_of_heat": 10.8}, {"branch": 3, "at": "q = (2/5, 0, 0)", "equivalent_wavevectors": 6, "frequency_cm-1": 29, "speed_km_per_s": 3.1, "lifetime_ps": 9.3, "percent_of_heat": 7.2}, {"branch": 1, "at": "q = (1/5, 1/5, 1/5)", "equivalent_wavevectors": 8, "frequency_cm-1": 14, "speed_km_per_s": 1.8, "lifetime_ps": 19, "percent_of_heat": 6.9}, {"branch": 2, "at": "q = (1/5, 1/5, 1/5)", "equivalent_wavevectors": 8, "frequency_cm-1": 14, "speed_km_per_s": 1.8, "lifetime_ps": 19, "percent_of_heat": 6.9}, {"branch": 3, "at": "q = (2/5, 2/5, 0)", "equivalent_wavevectors": 12, "frequency_cm-1": 38, "speed_km_per_s": 2.6, "lifetime_ps": 6.8, "percent_of_heat": 6.4}, {"branch": 2, "at": "q = (3/5, 1/5, 1/5)", "equivalent_wavevectors": 24, "frequency_cm-1": 25, "speed_km_per_s": 1.6, "lifetime_ps": 6.2, "percent_of_heat": 3.7}, {"branch": 2, "at": "q = (2/5, 2/5, 0)", "equivalent_wavevectors": 12, "frequency_cm-1": 24, "speed_km_per_s": 1.7, "lifetime_ps": 8.8, "percent_of_heat": 3.4}, {"branch": 1, "at": "q = (3/5, 1/5, 1/5)", "equivalent_wavevectors": 24, "frequency_cm-1": 24, "speed_km_per_s": 1.5, "lifetime_ps": 5.5, "percent_of_heat": 2.9}], "heat_capacity_weighted_anharmonic_linewidth_percent_of_frequency": 6.4, "cubic_forces_at_classical_thermal_displacements_percent_of_harmonic": 17, "four_phonon_percent_of_heat_carrying_phonons_scattering": 15, "tunnelling_percent_of_conductivity": 32}, "ground_state": {"method": "r²SCAN", "program": "dft", "energy_above_hull_meV_per_atom": 0, "magnetic_order": "ferromagnetic"}, "notes_on_the_results": {"notes": ["The conductivity would be unchanged in the relaxation-time approximation.", "Our own correction for the longest sound waves, which phono3py's mesh samples poorly, gives 12% of the conductivity.", "The grains' walls are taken to scatter every phonon. The conductivity in grains includes 0.23 W/(m K) of tunnelling, which was calculated again with the walls' scattering added to the modes' widths.", "Tunnelling isn't calculated again for the mean value with one isotope of each element, but is held at 0.23 W/(m K).", "No value is given without four-phonon scattering, since it came out over three times as high or unphysical, as can happen where a mode has almost no three-phonon decay on the mesh.", "By the fitted force constants, the lowest optical mode at Γ is 43 cm⁻¹, with 54% of its kinetic energy on I and 45% on Eu; and the lowest mode of the waves that double the cell, at X, is 30 cm⁻¹, moving the atoms mostly across the wavevector, with 48% of its kinetic energy on Eu and 47% on I. Under 40 cm⁻¹ the fit can be off by tens of cm⁻¹, and can hide a weak instability. A mode can be low because its atoms are heavy, so these shares needn't show which atom is held most loosely.", "At 300 K its phonons are strongly damped. Heat then also shifts their frequencies, which is left out, and can change the value by a third or more.", "A separate calculation of its harmonic spectrum, by frozen waves, found no imaginary mode at its own wavevectors.", "The remaining notes are on the crystal's structure and ground state.", "The competing phase LiI in space group P6_3mc has its ions in tetrahedra, and isn't the usual form, which is rock salt.", "The ground state's band edges weren't searched for again with spin–orbit coupling, so its gap with that may be too wide."]}, "run_times": {"this_property": ["Drawing of randomly displaced supercells: 2 s on 4 vCPUs (AMD EPYC).", "r²SCAN single point, 30 runs (spin-polarised): from 71 s (144 atoms, 2 k-points) to 8.7 min (180 atoms, 6 k-points) on 16 vCPUs, summing to 1.7 h.", "PBEsol+U single point (36 atoms, 16 k-points, spin-polarised): 25 s on 4 vCPUs (Intel Xeon).", "PBEsol+U single point (36 atoms, 4×4×4 k-mesh, spin-polarised): 42 s on 16 vCPUs (Intel Xeon).", "PBEsol+U relaxation (36 atoms, 16 k-points, spin-polarised, 6 steps): 16 s on 16 vCPUs (Intel Xeon).", "PBEsol+U single point with band energies, 2 runs (36 atoms, 4×4×4 k-mesh, spin-polarised): 28 s (bands at 5 k-points) and 37 s (bands at 8 k-points) on 16 vCPUs (Intel Xeon).", "PBEsol+U DFPT permittivity and Born charges with their ground state (36 atoms, 16 k-points, further k-points of its own for the field's response, spin-polarised): 2.1 min on 16 vCPUs (Intel Xeon).", "phono3py and FourPhonon, phonon Boltzmann transport with three-phonon scattering and randomly sampled four-phonon processes, after a fit of force constants to given forces (36 atoms, 125 three-phonon q-points): 2.5 min on 16 vCPUs (AMD EPYC).", "Together these used 29 vCPU-hours."]}}